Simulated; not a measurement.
{"formula": "La2FeIrSi4", "space_group": "Amm2", "property": "magnetic ordering temperature, exchange couplings and magnons", "method": {"name": "r²SCAN linear response, with a classical Monte Carlo", "program": "The DFT code and UppASD 6.0.2"}, "notes": ["The spins are turned slightly, with all the electrons free to relax, and the energy is mapped on E = −Σ J e·e over pairs of unit vectors, so a positive J favours parallel spins.", "The Curie–Weiss temperature is much rougher than an ordering temperature, and can have the wrong sign where couplings compete.", "A coupling's neighbours are the number of such pairs that an atom of its first site has, on average.", "The values leave out spin–orbit coupling.", "The remaining notes are on the crystal's structure and ground state.", "r²SCAN puts the magnetic metals Cr, Fe and Co too low in energy beside many of their compounds, so one that has been made can seem unstable, most of all where that element is among its competing phases."], "caution": "Some of these results are doubtful; see the notes after them.", "values": {"neel_temperature_K": 336, "mean_field_temperature_K": 468, "curie_weiss_temperature_K": -534, "model_keeps_the_order": true, "magnon_bandwidth_meV": 219, "fastest_magnon_speed_km_per_s": 130, "slowest_magnon_speed_km_per_s": 78, "mean_spins_with_what_they_induce_μB": {"Fe": 1.19}, "chief_couplings": [{"pair": "Fe–Fe", "distance_Å": 4.08, "neighbours": 2, "spins": "opposed", "J_meV": -11.0}, {"pair": "Fe–Fe", "distance_Å": 4.24, "neighbours": 2, "spins": "parallel", "J_meV": -3.2}, {"pair": "Fe–Fe", "distance_Å": 5.88, "neighbours": 4, "spins": "opposed", "J_meV": -24.8}, {"pair": "Fe–Fe", "distance_Å": 8.16, "neighbours": 2, "spins": "parallel", "J_meV": -1.4}, {"pair": "Fe–Fe", "distance_Å": 8.91, "neighbours": 4, "spins": "parallel", "J_meV": 1.3}, {"pair": "Fe–Fe", "distance_Å": 9.8, "neighbours": 8, "spins": "opposed", "J_meV": -0.8}]}, "structure": {"cell": {"a": 4.078, "b": 4.237, "c": 17.31}, "sites": [["La", "2a", 0, 0, 0], ["La", "2b", 0.5, 0, 0.2067], ["Fe", "2a", 0, 0, 0.3521], ["Ir", "2b", 0.5, 0, 0.8535], ["Si", "2a", 0, 0, 0.6395], ["Si", "2a", 0, 0, 0.786], ["Si", "2b", 0.5, 0, 0.4184], ["Si", "2b", 0.5, 0, 0.5652]], "relaxed_in": "r²SCAN", "starting_structure": "a calculated one from the Open Quantum Materials Database"}, "ground_state": {"method": "r²SCAN", "program": "dft", "energy_above_hull_meV_per_atom": 30, "magnetic_order": "antiferromagnetic"}, "notes_on_the_results": {"notes": ["The state that began with all its spins parallel has lost its moments, and lies 47 meV per spin above this order in r²SCAN, which is far less than parallel spins do in the model. So its spins don't follow the model, and none of these values can be relied on.", "In this calculation it is a metal.", "All of one atom's couplings add up to: Fe +121 meV. In such a sum each counts as positive where it favours this order. The model fades them out between 12 and 24 Å, and each sum is of the faded ones, though the chief couplings are given whole. In the model, parallel spins lie 129 meV per spin above this order, with the structure held.", "In the model this order is stable against every small turn, so no spiral, canting or other order lies lower.", "Moments this small change their size as they turn, which the model leaves out, so the temperatures may be wrong by a factor of two or more.", "The magnons are from linear spin-wave theory without anisotropy. The higher magnons would be broadened by the electrons' spin flips. The model holds these small moments at a fixed size, so its magnons may be far off.", "The response is on a k-mesh of 400 points, with a smearing of 0.1 eV.", "A metal's distant couplings converge slowly. In our test on 142 metals of up to 16 atoms, by the force theorem, a k-mesh 1.5 times as fine, with the couplings faded out by 36 Å, changed the mean-field temperature by a median 1%. It changed those stiffnesses and magnon speeds that we would give as values by a median 3%, and one in ten by over 14%, and it reversed the order's stability against small turns in 9 of the metals.", "The remaining notes are on the crystal's structure and ground state.", "Only some starts reach its moments, and DFT often gives such a metal moments that the real one lacks, so this one's may not be real."]}, "run_times": {"this_property": ["r²SCAN single point (16 atoms, 60 k-points, spin-polarised, light settings): 34 s on 4 vCPUs (AMD EPYC).", "r²SCAN single point with exchange couplings (16 atoms, 400 k-points, spin-polarised): 9.5 min on 16 vCPUs (Intel Xeon).", "UppASD, classical Heisenberg Monte Carlo temperature scan with the model's ground state and spin waves (2 spins and 374 couplings per cell, supercells of some thousands of spins): 3.8 min on 2 vCPUs (AMD EPYC).", "Together these used 2.7 vCPU-hours."]}}